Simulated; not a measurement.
{"formula": "Ni3AsS", "space_group": "Pmc2_1", "property": "optical response and colour of a metal", "method": {"name": "r²SCAN", "program": "dft", "known_error": "In our tests on 21 metals, its reflectance near 633 nm missed the measured one by 4 percentage points in the median, but by 19 to 28 in copper, TiN and AuAl₂, and in an earlier test by 38 in VN."}, "notes": ["The spectrum is that of independent particles, without local fields or spin–orbit coupling. The free electrons' damping isn't calculated, but taken as 0.1 eV. The transitions between bands are smeared by 0.1 eV, and their lifetimes, which would smooth peaks and dips, are left out.", "A reflectance is a flat surface's at normal incidence, and the colour is that of its mirror reflection in daylight. They and ε are means over polarisations. The film is free-standing and has that mean ε, and the sunlight is AM1.5G. The sphere is far smaller than the wavelength, and a value for a range is a mean over photon energy.", "The lowest plasmon is taken as the first energy at which ε₁ rises through zero with an ε₂ under 2, or under 5 if that zero is sharp. The strongest peak of energy loss can lie far higher. Over 8 eV ε₁ often grazes zero, so the plasmon can be many eV wide, and another zero could have counted. Its energy hasn't been tested against measurement."], "structure": {"cell": {"a": 3.645, "b": 6.471, "c": 5.835}, "sites": [["Ni", "2a", 0, 0.0876, 0], ["Ni", "2a", 0, 0.3178, 0.4043], ["Ni", "2b", 0.5, 0.1955, 0.672], ["As", "2b", 0.5, 0.1469, 0.2652], ["S", "2a", 0, 0.3646, 0.7763]], "relaxed_in": "r²SCAN", "starting_structure": "a calculated one from the Alexandria database"}, "values": {"unscreened_plasma_energy_of_free_electrons_eV": 3.17, "least_unscreened_plasma_energy_over_polarisations_eV": 2.47, "polarisation_of_plasmon_and_onset": "along a", "lowest_plasmon_eV": 20.68, "interband_onset_eV": null, "reflectance_percent": {"450 nm": 47, "550 nm": 57, "633 nm": 57, "650 nm": 58}, "permittivity_at_633_nm": {"ε1": -4.2, "ε2": 20}, "interband_ε2": {"0.5 eV": 61, "0.75 eV": 49, "1 eV": 38, "1.25 eV": 25, "1.5 eV": 25, "2 eV": 19, "3 eV": 11, "5 eV": 4.6}, "plasmonic_quality_−ε1/ε2_at_633_nm": 0.21, "colour_CIELAB": {"L*": 79, "a*": -1, "b*": 8, "C*": 8}, "sunlight_absorbed_by_an_opaque_piece_percent": 42, "daylight_through_a_10_nm_film_percent": 28, "width_of_hyperbolic_range_eV": 0.0, "absorption_of_a_small_sphere_in_water_um2_per_um3": {"400 to 700 nm": 19, "700 to 1350 nm": 5.3}, "mean_interband_ε2_from_800_to_2500_nm": 38}, "ground_state": {"method": "r²SCAN", "program": "dft", "energy_above_hull_meV_per_atom": 42, "magnetic_order": "none"}, "notes_on_the_results": {"notes": ["The free electrons' plasma energy is 3.17 eV (4.1 along a, 2.5 along b and 2.7 along c). The plasmon is given for light polarised along a, where the crystal conducts best. That polarisation's ε₁ first rises through zero at 1.33 eV, but with an ε₂ of 21 that is too damped to count as a plasmon. The lowest zero that is sharp, or has little loss, is the plasmon at 20.68 eV.", "Up to 8 eV, the mean ε₂ of the transitions between bands has a local peak of 6.1 at 6.4 eV. For light polarised along a, the ε₂ of the transitions between bands is already over 1 at 0.3 eV, the lowest energy that is looked at, so no onset is given. A clear window, in which it stays under 1 just above the plasmon, is looked for only where the plasmon lies under 5 eV.", "At 633 nm, by axis, ε is −3.6 + 22i along a, −2.1 + 15i along b and −6.9 + 23i along c. Depending on the polarisation, it reflects 59% along a, 52% along b and 62% along c, a contrast of 10 points.", "Between 0.5 and 5 eV, a small sphere of it in water absorbs with its most prominent peak at 4.68 eV, where its cross-section for each volume is 65 μm² per μm³ and ε is −0.38 + 4.2i for the polarisation that absorbs most. The sphere's plasmon needs ε₁ near −3.5 and a small ε₂.", "From 3.80 eV to 4.75 eV, ε₁ is negative for one polarisation and positive for another, and that is the widest of several such stretches. But to count as hyperbolic it has to be larger in size than ε₂ in both, and no such range is 0.05 eV wide. Within that stretch it comes nearest at 4.28 eV, where ε is 1.6 + 5.7i along a, 0.29 + 6.2i along b and −2.0 + 5.4i along c."]}, "run_times": {"this_property": ["r²SCAN single point with independent-particle optics (10 atoms, 450 k-points, 225-point k-mesh for the optics, 151 bands, k·p interpolation between the k-points): 1.8 min on 4 vCPUs (AMD EPYC)."]}}